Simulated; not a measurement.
{"formula": "Rh(SH)S", "space_group": "R3m", "property": "Bader charges", "method": {"name": "r²SCAN+rVV10, with Bader's analysis of the density", "program": "our DFT code", "known_error": "In our tests on over 100 crystals, our DFT code's and VASP's mean charges of an element differed by 0.01 e in the median, and by about 0.3 e at most, in perchlorates, where our DFT code's match a calculation with all the electrons."}, "notes": ["Sites are numbered by element in the order of the structure's list, and are given only where an element's atoms differ by 0.05 e or more.", "A Bader charge is not an oxidation state: in a salt it's usually smaller, and in an alloy it also counts how the atoms share the space.", "Our own script averages the atoms' charges, and gives any maximum of the density on a bond between two like atoms of a non-metal or metalloid to those atoms.", "The remaining notes are on the crystal's structure and ground state.", "The gap in r²SCAN+rVV10 is typically 20 to 30% too narrow, by our tests."], "values": {"mean_charges_e": {"Rh": 0.62, "H": 0.15, "S": -0.39}, "charges_of_unlike_sites_e": {"S1": -0.31, "S2": -0.47}, "mean_basin_volumes_Å3": {"Rh": 14.4, "H": 5.5, "S": 22.2}}, "structure": {"cell": {"a": 3.575, "c": 17.444}, "sites": [["Rh", "3a", 0, 0, 0], ["H", "3a", 0, 0, 0.4769], ["S", "3a", 0, 0, 0.3964], ["S", "3a", 0, 0, 0.597]], "relaxed_in": "r²SCAN+rVV10", "starting_structure": "a calculated one from the Alexandria database"}, "ground_state": {"method": "r²SCAN+rVV10", "program": "our DFT code", "energy_above_hull_meV_per_atom": 56, "magnetic_order": "none"}, "run_times": {"this_property": ["Our DFT code, r²SCAN+rVV10 single point with Bader charges (4 atoms, 784 k-points): 17 s on 4 vCPUs (Intel Xeon)."]}}